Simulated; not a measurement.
{"formula": "Mg3ZrCo8", "space_group": "P3m1", "property": "orbital make-up of the electronic states", "method": {"name": "r²SCAN, with Löwdin's projections of the states", "program": "our DFT code", "known_error": "In our tests on 61 crystals, our DFT code and VASP agreed within 0.05 eV on a centre and 1 point on a share nine times in ten, but another choice of orbitals often changes a share by 10 to 60% of itself, and typically moves a centre by 0.1 eV, or by 0.3 for an early metal's d and 0.7 for a metal's p."}, "notes": ["Our DFT code projects the states on free atoms' orbitals, made orthogonal by Löwdin's method, and our own script averages over energy, so counts and shares are approximate.", "A shell's centre is the mean energy of the middle 80% of its filled states, over all its element's atoms, and its marks are the means around their 10% and 90% points. Its count includes its share of the bonds, so a formally empty shell has one too.", "Energies are from the Fermi level, and states are counted down to −12 eV, or −17 for Zr 4d. A shell may have gaps between its marks, so its centre is a mean and needn't be a level. Weight in a distant band can pull a mark far out, and the centre too.", "Densities of states are of both spins, and are converged to about 5%, except beside narrow peaks and in dips. Those at the Fermi level are averaged over about 0.1 eV, so beside a steep edge they take in its tail.", "The rest of the states lies in shells that aren't named, such as most elements' outer s, or in no orbital, as between the atoms. Most metals' empty p shells aren't projected on, so their neighbours' counts and shares take in part of that weight.", "The remaining notes are on the crystal's structure and ground state.", "r²SCAN puts the magnetic metals Cr, Fe and Co too low in energy beside many of their compounds, so one that has been made can seem unstable, most of all where that element is among its competing phases.", "r²SCAN can give a metal moments that are too large, or that the real one lacks, and can choose the wrong order."], "structure": {"cell": {"a": 4.84, "c": 7.913}, "sites": [["Mg", "1a", 0, 0, 0], ["Mg", "1a", 0, 0, 0.3689], ["Mg", "1b", "1/3", "2/3", 0.4828], ["Zr", "1b", "1/3", "2/3", 0.8631], ["Co", "1c", "2/3", "1/3", 0.4326], ["Co", "1c", "2/3", "1/3", 0.9275], ["Co", "3d", 0.4985, 0.5015, 0.179], ["Co", "3d", 0.8366, 0.1634, 0.678]], "relaxed_in": "r²SCAN", "starting_structure": "a calculated one from the Alexandria database"}, "values": {"filled_shells": {"Zr 4d": {"electrons_per_atom": 3.4, "centre_eV": -2.55, "lower_mark_eV": -4.8, "upper_mark_eV": -0.5}, "Co 3d": {"electrons_per_atom": 7.8, "centre_eV": -2.7, "lower_mark_eV": -4.4, "upper_mark_eV": -1.0}}, "states_at_the_fermi_level_per_eV_per_atom": 0.78, "mean_states_per_eV_per_atom_in_ranges_from_the_fermi_level": {"−1.5 to 0 eV": 0.79, "−0.3 to 0 eV": 0.7, "0 to 0.3 eV": 0.96, "0 to 1.5 eV": 0.9}, "shares_at_the_fermi_level_percent": {"Co 3d": 77, "Zr 4d": 7, "the rest": 16}, "states_at_the_fermi_level_per_eV_per_atom_of_its_element": {"Zr 4d": 0.69, "Co 3d": 0.9}}, "ground_state": {"method": "r²SCAN", "program": "our DFT code", "energy_above_hull_meV_per_atom": 11, "magnetic_order": "ferromagnetic"}, "notes_on_the_results": {"notes": ["Within 1.5 eV of the Fermi level the density of states, per eV and atom and averaged over about 0.1 eV, is highest (1.12) at the lower end of that range. Within 1.5 eV of the Fermi level it is lowest (0.63) at +1.25 eV."]}, "run_times": {"this_property": ["Our DFT code, r²SCAN single point with density of states (12 atoms, 405 k-points, 2,304-point k-mesh for the density of states, spin-polarised): 1.9 min on 16 vCPUs (AMD EPYC)."]}}